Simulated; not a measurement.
{"series": "the step X–F → bare X + F in a nearby bond, in a cell of charge +1 (X is the site's own atom), at the dangling bonds in a stack of SiO₂ on strained Si₀.₇₅Ge₀.₂₅(001)", "what_changes": "the site", "about": "These values are gathered from the members' own records, and the series may have further members that aren't given here. A pair of members is compared in the methods that have both. The methods disagree on it if two put it in opposite orders, each by more than any stated margin, and it's otherwise too close to tell if one is within that margin. Signs are counted likewise. A percentage is null where the mean size is within the margin. Agreement between methods doesn't show that they're right.", "quantities": [{"quantity": "the reverse barrier, in eV", "methods_and_checks": ["Plane-wave PAW DFT, with waves that fade out about a cutoff of 510 eV and end at 561, the one k-point (¼, ¼, ¼) and 0.01 eV of Gaussian smearing. A learned potential proposed each route, and r²SCAN and HSE06 each relaxed its ends and its elastic band, unless a member's note says otherwise. The other hybrids are single points on HSE06's path, and the other functionals on r²SCAN's. Each member has its own lowest route, so the partner atoms can differ, as well as what the series changes. A route has a start and an end. Each is this route's own local minimum, with the reactants or the products side by side, and their lowest form can lie well under it. A site alone was relaxed once from the clean stack's structure, with no search for lower forms. Against 10 measured activation energies of H₂'s reaction with dangling bonds and of the H's loss, with zero-point terms, HSE06 was 0.35 eV off on average (16% of their size). That missed our marks, but beat predicting no change between like cases. The others' mean misses were: HISS 0.36 eV (17%), r²SCAN 0.39 eV (18%). At the Si and Ge of a channel, its barriers counted from H₂ in the gas were on average 0.33 eV too low (21%), and its energies to free an H atom 0.48 eV too high (18%). Some of the measured barriers count from H₂ dissolved in the oxide, which could move that first error by 0.1 eV (6%) either way. Those are all in Si, SiGe, SiC or SiO₂, and no other material's, passivant's or step's energy was checked. On SiO₂ on strained Si₀.₇₅Ge₀.₂₅(001): The disorder of so small a cell leaves a built-in field of about 0.5 V/nm in the film, in HSE06, which shifts its levels with depth. The alloy's order has two planes of pure Si and two of half Ge in turn, which a trend with depth will follow. The three planes beside interface 2 have no Ge."], "members": [{"member": "a dangling bond on Si, backed by three Si, at H110, 0.8 Å into the Si₀.₇₅Ge₀.₂₅ from interface 2, strained Si₀.₇₅Ge₀.₂₅(001) under SiO₂", "note": "In r²SCAN another route's end, with the products placed otherwise, lies 0.37 eV under this one's, so the barrier from there is that much higher.", "HSE06": 0.91, "HISS": 1.24, "r²SCAN": 0.61}, {"member": "a dangling bond on Si, backed by two Si and one Ge (a model of the Pb1 centre), at H109, 1.0 Å into the Si₀.₇₅Ge₀.₂₅ from interface 1, strained Si₀.₇₅Ge₀.₂₅(001) under SiO₂", "note": "In HSE06 and r²SCAN F209 ends on Si101 alone, and not midway in a bond. In r²SCAN another route's end, with the products placed otherwise, lies 0.45 eV under this one's, so the barrier from there is that much higher.", "HSE06": 0.06, "HISS": 0.08, "r²SCAN": 0.08}, {"member": "a dangling bond on Si, backed by two Si and one O, at H111, 0.7 Å into the Si₀.₇₅Ge₀.₂₅ from interface 2, strained Si₀.₇₅Ge₀.₂₅(001) under SiO₂", "note": "In HSE06 the path passes a well of at least 0.25 eV, so it is more than one step, and only one of its tops was climbed. In r²SCAN the path passes a well of at least 0.38 eV, so it is more than one step, and only one of its tops was climbed.", "HSE06": 1.28, "HISS": 1.5, "r²SCAN": 1.15}], "agreement": {"margin": 0.05, "all methods": {"on_each_member's_sign": {"agree": 3, "disagree": 0}, "on_each_pair's_order": {"agree": 3, "disagree": 0}}, "HISS against HSE06": {"on_each_member's_sign": {"agree": 3, "disagree": 0}, "on_each_pair's_order": {"agree": 3, "disagree": 0}, "mean_difference": 0.19, "mean_absolute_difference_as_percent_of_the_mean_size": 25.3, "mean_absolute_difference_in_changes_between_members_as_percent_of_their_mean_size": 25.4}, "r²SCAN against HSE06": {"on_each_member's_sign": {"agree": 3, "disagree": 0}, "on_each_pair's_order": {"agree": 3, "disagree": 0}, "mean_difference": -0.137, "mean_absolute_difference_as_percent_of_the_mean_size": 20.0, "mean_absolute_difference_in_changes_between_members_as_percent_of_their_mean_size": 26.2}}}, {"quantity": "the top's height over the separated reactants, with the site neutral, any molecule in the gas and any carrier at the band edge of Si₀.₇₅Ge₀.₂₅, in eV", "methods_and_checks": ["Plane-wave PAW DFT, with waves that fade out about a cutoff of 510 eV and end at 561, the one k-point (¼, ¼, ¼) and 0.01 eV of Gaussian smearing. A learned potential proposed each route, and r²SCAN and HSE06 each relaxed its ends and its elastic band, unless a member's note says otherwise. The other hybrids are single points on HSE06's path, and the other functionals on r²SCAN's. Each member has its own lowest route, so the partner atoms can differ, as well as what the series changes. A route has a start and an end. Each is this route's own local minimum, with the reactants or the products side by side, and their lowest form can lie well under it. A site alone was relaxed once from the clean stack's structure, with no search for lower forms. Against 10 measured activation energies of H₂'s reaction with dangling bonds and of the H's loss, with zero-point terms, HSE06 was 0.35 eV off on average (16% of their size). That missed our marks, but beat predicting no change between like cases. The others' mean misses were: HISS 0.36 eV (17%), r²SCAN 0.39 eV (18%). At the Si and Ge of a channel, its barriers counted from H₂ in the gas were on average 0.33 eV too low (21%), and its energies to free an H atom 0.48 eV too high (18%). Some of the measured barriers count from H₂ dissolved in the oxide, which could move that first error by 0.1 eV (6%) either way. Those are all in Si, SiGe, SiC or SiO₂, and no other material's, passivant's or step's energy was checked. On SiO₂ on strained Si₀.₇₅Ge₀.₂₅(001): The disorder of so small a cell leaves a built-in field of about 0.5 V/nm in the film, in HSE06, which shifts its levels with depth. The alloy's order has two planes of pure Si and two of half Ge in turn, which a trend with depth will follow. The three planes beside interface 2 have no Ge."], "members": [{"member": "a dangling bond on Si, backed by three Si, at H110, 0.8 Å into the Si₀.₇₅Ge₀.₂₅ from interface 2, strained Si₀.₇₅Ge₀.₂₅(001) under SiO₂", "note": "In r²SCAN another route's end, with the products placed otherwise, lies 0.37 eV under this one's, so the barrier from there is that much higher.", "HSE06": 2.77, "HISS": 2.95, "r²SCAN": 2.6}, {"member": "a dangling bond on Si, backed by two Si and one Ge (a model of the Pb1 centre), at H109, 1.0 Å into the Si₀.₇₅Ge₀.₂₅ from interface 1, strained Si₀.₇₅Ge₀.₂₅(001) under SiO₂", "note": "In HSE06 and r²SCAN F209 ends on Si101 alone, and not midway in a bond. In r²SCAN another route's end, with the products placed otherwise, lies 0.45 eV under this one's, so the barrier from there is that much higher.", "HSE06": 2.33, "HISS": 2.33, "r²SCAN": 2.47}, {"member": "a dangling bond on Si, backed by two Si and one O, at H111, 0.7 Å into the Si₀.₇₅Ge₀.₂₅ from interface 2, strained Si₀.₇₅Ge₀.₂₅(001) under SiO₂", "note": "In HSE06 the path passes a well of at least 0.25 eV, so it is more than one step, and only one of its tops was climbed. In r²SCAN the path passes a well of at least 0.38 eV, so it is more than one step, and only one of its tops was climbed.", "HSE06": 3.06, "HISS": 3.15, "r²SCAN": 3.13}], "agreement": {"margin": 0.05, "all methods": {"on_each_member's_sign": {"agree": 3, "disagree": 0}, "on_each_pair's_order": {"agree": 3, "disagree": 0}}, "HISS against HSE06": {"on_each_member's_sign": {"agree": 3, "disagree": 0}, "on_each_pair's_order": {"agree": 3, "disagree": 0}, "mean_difference": 0.09, "mean_absolute_difference_as_percent_of_the_mean_size": 3.3, "mean_absolute_difference_in_changes_between_members_as_percent_of_their_mean_size": 24.7}, "r²SCAN against HSE06": {"on_each_member's_sign": {"agree": 3, "disagree": 0}, "on_each_pair's_order": {"agree": 3, "disagree": 0}, "mean_difference": 0.0133, "mean_absolute_difference_as_percent_of_the_mean_size": 4.7, "mean_absolute_difference_in_changes_between_members_as_percent_of_their_mean_size": 42.5}}}]}